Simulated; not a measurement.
{"formula": "RbSrAcCl6", "space_group": "P-31c", "property": "Bader charges", "method": {"name": "r²SCAN+rVV10, with Bader's analysis of the density", "program": "our DFT code", "known_error": "In our tests on over 100 crystals, our DFT code's and VASP's mean charges of an element differed by 0.01 e in the median, and by about 0.3 e at most, in perchlorates, where our DFT code's match a calculation with all the electrons."}, "notes": ["A Bader charge is not an oxidation state: in a salt it's usually smaller, and in an alloy it also counts how the atoms share the space.", "Our own script averages the atoms' charges, and gives any maximum of the density on a bond between two like atoms of a non-metal or metalloid to those atoms.", "The values leave out spin–orbit coupling.", "The remaining notes are on the crystal's structure and ground state.", "The gap of a halide in r²SCAN+rVV10 is typically 25 to 35% too narrow, by our tests."], "values": {"mean_charges_e": {"Rb": 0.88, "Sr": 1.63, "Ac": 2.27, "Cl": -0.8}, "mean_basin_volumes_Å3": {"Rb": 29.1, "Sr": 19.0, "Ac": 24.9, "Cl": 39.2}}, "structure": {"cell": {"a": 7.675, "c": 12.765}, "sites": [["Rb", "2b", 0, 0, 0], ["Sr", "2c", "1/3", "2/3", 0.25], ["Ac", "2d", "2/3", "1/3", 0.25], ["Cl", "12i", 0, 0.3661, 0.6293]], "relaxed_in": "r²SCAN+rVV10", "starting_structure": "a calculated one from the Alexandria database"}, "ground_state": {"method": "r²SCAN+rVV10", "program": "our DFT code", "energy_above_hull_meV_per_atom": 128, "magnetic_order": "none"}, "notes_on_the_results": {"notes": ["The basins leave out 5% of the cell, where the density is under 0.001 electrons per bohr³."]}, "run_times": {"this_property": ["Our DFT code, r²SCAN+rVV10 single point with Bader charges (18 atoms, 75 k-points): 20 s on 16 vCPUs (Intel Xeon)."]}}